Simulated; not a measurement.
{"formula": "Ca3Ti2O7", "space_group": "Cmc2_1", "property": "point defect", "of": {"defect": "O vacancy", "site": ["O", "4a", 0, 0.3215, 0.5516]}, "method": {"name": "DD-RSH-CAM supercell at one k-point, with the atoms held where r²SCAN left them after a search in PBEsol, and corrected for its size", "program": "VASP 6.6.1, with our DFT code for the band gap and the permittivities, and pydefect 0.10.1 for the correction", "known_error": "Seven anion vacancies' levels were 0.2 eV from measured ones on average."}, "notes": ["A shallow level's depth isn't the hybrid's own, since the model takes its mass and permittivity from the study in r²SCAN.", "The remaining notes are on the crystal's structure and ground state.", "The gap in r²SCAN is typically 20 to 30% too narrow, by our tests."], "caution": "Some of these results are doubtful; see the notes after them.", "values": {"host_band_gap_eV": 5.29, "stable_charges": [2, 1, 0], "further_charges_may_be_stable": true, "transition_levels": [{"charges": "+2/+1", "above_valence_band_eV": 5.28, "below_conduction_band_eV": 0.01, "kind": "shallow donor"}, {"charges": "+1/0", "above_valence_band_eV": 5.29, "below_conduction_band_eV": 0.0, "kind": "shallow donor"}]}, "structure": {"cell": {"a": 19.385, "b": 5.406, "c": 5.451}, "sites": [["Ca", "4a", 0, 0.2462, 0], ["Ca", "8b", 0.1876, 0.2415, 0.0761], ["Ti", "8b", 0.0996, 0.2499, 0.5438], ["O", "4a", 0, 0.3215, 0.5516], ["O", "8b", 0.0843, 0.0388, 0.2446], ["O", "8b", 0.1121, 0.4601, 0.824], ["O", "8b", 0.1976, 0.1861, 0.5164]], "relaxed_in": "r²SCAN", "starting_structure": "a calculated one from the Materials Project"}, "ground_state": {"method": "r²SCAN", "program": "our DFT code", "energy_above_hull_meV_per_atom": 11, "magnetic_order": "none"}, "notes_on_the_results": {"notes": ["Charges from +2 to 0 were calculated, in a supercell of 96 atoms whose images lie 10.9 Å apart. There, at one mean-value k-point, away from Γ, VASP relaxed seven defect structures with PBEsol, and then, with r²SCAN, the best at each charge that the defect held. A relaxation stops, often at its first step in the second functional, once it is predicted to gain under 4 meV more in the first or 8 meV in the second, and that gain is counted. One that runs out of steps may have up to 50 meV left. The size correction (after Kumagai and Oba) uses a static permittivity of 25 to 100 by axis. Of three sites it is on the one that is lowest at a charge of +2, by 0.51 and 0.51 eV in PBEsol. Its other charges were started only there, and on another site its levels may differ. Of the four sites that O has, only three were calculated.", "VASP then ran DD-RSH-CAM on two of the defect's structures and on the perfect cell, with the atoms held. Those are the states that were stable in r²SCAN or might become so, and the hybrid hasn't tested any other charge. The valence-band top is the perfect cell's highest level, moved by r²SCAN's step from its k-point to the true top, and the gap of 5.3 eV is DD-RSH-CAM's by our DFT code. DD-RSH-CAM's share of exact exchange falls from 100% at short range to 20% at long range, which is the inverse of the crystal's electronic permittivity, and is half way between at 0.3 Å. Where a band edge is made of d levels whose shell isn't full, DD-RSH-CAM's gap can be far too wide: by 1 to 3 eV in the monoxides from MnO to NiO (Liu et al., 2020, J. Phys.: Condens. Matter 32, 015502). In our tests it is 0.7 eV too wide in TiO₂, whose shell is empty, and in LiCoO₂, whose cobalt has no moment, it is 6.5 eV where HSE06 gives 4.2.", "As the Fermi level rises through the gap, the defect's charge goes from +2 to +1, then 0. (+2/+1) is shallow: no deeper state of its electron was found, and a hydrogen-like model with a calculated band mass of 0.93 free-electron masses binds it by roughly 0.013 eV. (+1/0) is shallow: no deeper state of its electron was found, and a hydrogen-like model with a calculated band mass of 0.93 free-electron masses binds it by under 0.01 eV. No negative state was found to be stable in the gap.", "Counting from the valence-band top, the study from r²SCAN's energies, in HSE06's gap of 4.1 eV, has (+2/+1) shallow, about 0.013 eV from the conduction-band bottom by a hydrogen-like model; (+1/0) shallow, under 0.01 eV from the conduction-band bottom by a hydrogen-like model.", "At a charge of +2, its 2 nearest Ti (at first 1.97 Å away) move about 0.2 Å outwards, and its nearest Ca (at first 2.35 Å away) moves about 0.2 Å outwards.", "In DD-RSH-CAM some of the charge is in a band at a charge of +1, so that state is left out.", "At a charge of +2, DD-RSH-CAM leaves a force of 0.7 eV/Å, net of any in the perfect cell, on an atom, so that state might gain up to some tenths of an eV by relaxing.", "No run was made at a negative charge, since the search stops where PBEsol shows no level of the defect's own for more electrons, so such a state isn't ruled out.", "These further numbers aren't settled. A state at a charge of +1 isn't counted, since some of the charge is in a band. If it is counted, then by DD-RSH-CAM's own states, at +2 and +1, (+2/+1) lies 0.21 eV below the conduction-band bottom. The energy of so spread an electron depends on the cell. At its one k-point, the perfect crystal's lowest empty level lies 0.23 eV above the conduction-band bottom, and the electron gains up to 0.35 eV by exchange with itself."]}, "run_times": {"this_property": ["Our DFT code, r²SCAN DFPT permittivity and Born charges with their ground state (24 atoms, 75 k-points, further k-points of its own for the field's response): 49 s on 4 vCPUs (AMD EPYC 9R45).", "Our DFT code, RPA@r²SCAN dielectric matrix at one q-point with its ground state (24 atoms, 4 k-points, 1,191 empty bands, 150 eV screening cutoff): 54 s on 16 vCPUs (AMD EPYC).", "Our DFT code, DD-RSH-CAM single point (24 atoms, 36 k-points): 84 s on 16 vCPUs (AMD EPYC).", "Our DFT code, DD-RSH-CAM's screened stand-in single point with band energies (24 atoms, 36 k-points, bands at 3 k-points): 2.5 min on 16 vCPUs (AMD EPYC).", "Our DFT code, r²SCAN single point (24 atoms, 36 k-points): 16 s on 4 vCPUs (AMD EPYC).", "Our DFT code, HSE06 single point with band energies (24 atoms, 36 k-points, bands at 3 k-points): 1.9 min on 16 vCPUs (AMD EPYC).", "Our DFT code, r²SCAN single point with band energies (24 atoms, 72 k-points, bands at 4 k-points): 28 s on 4 vCPUs (AMD EPYC).", "Our DFT code, r²SCAN DFPT Γ-point phonons, permittivity and Born charges with their ground state (24 atoms, 75 k-points, further k-points of its own for the field's response): 2.0 min on 16 vCPUs (AMD EPYC).", "pydefect, finite-size charge corrections, 11 runs: 2 to 4 s each on 4 vCPUs, summing to 30 s.", "Its runs, timed or not, include those on the perfect crystal, and the semilocal search for the defect's structures."]}}